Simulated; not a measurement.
{"formula": "Tl2Pb2USe6", "space_group": "C2/m", "property": "band gap", "method": {"name": "HSE06, without phonons or spin–orbit coupling, but for the values that name the coupling", "program": "dft", "known_error": "In our three tests on gaps that end in an empty f level, HSE06 without spin–orbit coupling lay 0 to 1.1 eV above the measured optical gap."}, "notes": ["The change that spin–orbit coupling makes to the gap is from HSE06 made self-consistent with it.", "Coordinates of k are in the reciprocal axes of the conventional cell."], "values": {"band_gap_eV": 1.83, "gap_type": "indirect", "valence_top_at": "Γ", "conduction_bottom_at": "zone-boundary point k = (0.5, 0.5, 0)", "least_direct_gap_eV": 1.9, "least_direct_gap_at": "zone-boundary point k = (0, 1, 0)", "band_gap_with_spin_orbit_eV": 1.5, "least_direct_gap_with_spin_orbit_eV": 1.62}, "structure": {"cell": {"a": 7.428, "b": 12.755, "c": 7.798, "beta": 109.62}, "sites": [["Tl", "4g", 0, 0.1735, 0], ["Pb", "4h", 0, 0.3299, 0.5], ["U", "2c", 0, 0, 0.5], ["Se", "4i", 0.2189, 0, 0.2845], ["Se", "8j", 0.2253, 0.1486, 0.7133]], "relaxed_in": "r²SCAN+rVV10", "starting_structure": "a calculated one from the Alexandria database"}, "ground_state": {"method": "r²SCAN+rVV10", "program": "dft", "energy_above_hull_meV_per_atom": 60, "band_gap_eV": 0.95, "band_gap_with_spin_orbit_eV": 0.76, "magnetic_order": "none"}, "notes_on_the_results": {"notes": ["The coupling changes the ground state's gap by at most a third, and on average narrows its direct gaps by under a third of the least one, so the bands are taken not to be inverted by it."]}, "run_times": {"this_property": ["HSE06 single point with band energies, 3 runs (11 atoms): from 1.8 min (18 k-points, bands at 5 k-points) to 5.9 min (45 k-points, bands at 6 k-points) on 16 vCPUs (Intel Xeon), summing to 11 min.", "HSE06+SOC single point with band energies (11 atoms, 3×3×3 k-mesh, bands at 3 k-points): 11 min on 32 vCPUs (Intel Xeon).", "Together these used 8.7 vCPU-hours."]}}